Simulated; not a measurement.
{"formula": "TlAlP2O7", "space_group": "P2_1/c", "property": "relaxed structure and formation energy", "method": {"name": "r²SCAN", "program": "our DFT code", "known_error": "On oxides and halides in our tests, it missed measured formation enthalpies by 0.07 eV per atom and volumes by 1% on average. Its competing phases and elements may have used any of our builds. Put on one zero, their energies agreed within 0.13 meV per atom in nine of ten, but about one magnetic run in fifty ended in another state."}, "notes": ["A learned potential took the relaxation's first steps, and DFT finished it. No distortion of lower symmetry was looked for, except any that an order of spins or orbitals brings, so the crystal may be unstable against one.", "The values with spin–orbit coupling rest on a further run, with no atom moved. All the others leave it out. In our tests on six compounds, our DFT code and VASP differed by 0.01 eV per atom on average in the coupling's effect on the formation energy.", "The hull is built from a list of measured and predicted phases of these elements, in the same method. Most of those were relaxed by a learned potential and then loosely by DFT, which in a few left the potential's cell as it was.", "Without spin–orbit coupling, which lowers free atoms of Tl, Pb, Bi and Po, the cohesive energy is too high.", "A label such as P1 counts that element's sites, in the structure's order.", "The formation energy is relative to hcp Tl, fcc Al, black P (measured enthalpies usually start from red P or else from white P, which lies higher) and O₂ molecules.", "Our list of phases has no other structure of this formula, so none was compared.", "The gap in r²SCAN is typically 20 to 30% too narrow, by our tests.", "With spin–orbit coupling a gap in r²SCAN is usually too narrow, so it needn't be nearer the real one than the gap without."], "caution": "Some of these results are doubtful; see the notes after them.", "structure": {"cell": {"a": 7.468, "b": 9.671, "c": 8.12, "beta": 106.16}, "sites": [["Tl", "4e", 0.186, 0.1928, 0.0472], ["Al", "4e", 0.2401, 0.5997, 0.2598], ["P", "4e", 0.1272, 0.5958, 0.8338], ["P", "4e", 0.4297, 0.6283, 0.6856], ["O", "4e", 0.024, 0.0014, 0.7723], ["O", "4e", 0.0918, 0.7417, 0.7612], ["O", "4e", 0.1526, 0.5884, 0.0224], ["O", "4e", 0.3203, 0.6025, 0.502], ["O", "4e", 0.3195, 0.5447, 0.8008], ["O", "4e", 0.3768, 0.0658, 0.7652], ["O", "4e", 0.4369, 0.7208, 0.2407]], "relaxed_in": "r²SCAN", "before_relaxation": {"source": "a guess, made by putting other elements into another crystal's structure, and relaxing or resizing it with learned potentials", "space_group": "P2_1/c", "cell": {"a": 7.43, "b": 9.739, "c": 8.134, "beta": 106.8}, "sites": [["Tl", "4e", 0.1834, 0.1887, 0.0515], ["Al", "4e", 0.239, 0.6, 0.2604], ["P", "4e", 0.1281, 0.5966, 0.8344], ["P", "4e", 0.4315, 0.6297, 0.687], ["O", "4e", 0.022, 0.0006, 0.7718], ["O", "4e", 0.0902, 0.741, 0.76], ["O", "4e", 0.1516, 0.5907, 0.0228], ["O", "4e", 0.319, 0.6039, 0.503], ["O", "4e", 0.3229, 0.5474, 0.8039], ["O", "4e", 0.3744, 0.0664, 0.765], ["O", "4e", 0.4389, 0.7205, 0.2422]]}}, "values": {"formation_energy_eV_per_atom": -2.503, "energy_above_hull_meV_per_atom": 0, "cohesive_energy_eV_per_atom": 5.44, "band_gap_eV": 5.1, "gap_is_direct": true, "least_direct_gap_eV": 5.1, "density_g_per_cm3": 4.78, "volume_Å3_per_atom": 12.8, "magnetic_order": "none", "formation_energy_with_spin_orbit_eV_per_atom": -2.486, "band_gap_with_spin_orbit_eV": 4.78, "least_direct_gap_with_spin_orbit_eV": 4.78, "dimensions_of_bonding": 3, "is_polar": false, "nearest_neighbours_Å": {"P–O": 1.49, "Al–O": 1.86, "Tl–O": 2.81}, "neighbours": {"Tl": "10 O at 2.81 to 3.26 Å [3 more O at 3.79 to 3.84 Å]", "Al": "6 O at 1.86 to 1.92 Å [AlO₆ octahedron, angles 85 to 96°]", "P1 and P2": "4 O at 1.49 to 1.62 Å", "O1, O2 and O6": "1 P at 1.51 to 1.52 Å, 1 Al at 1.89 to 1.91 Å (P–O–Al 136 to 144°) and 2 Tl at 2.81 to 3.26 Å", "O3 and O4": "1 P at 1.49 to 1.51 Å, 1 Al at 1.86 to 1.89 Å (P–O–Al 163 to 166°) and 1 Tl at 3.08 to 3.23 Å", "O5": "2 P at 1.61 and 1.62 Å (124° apart) and 1 Tl at 3.06 Å", "O7": "1 P at 1.52 Å, 1 Al at 1.92 Å (P–O–Al 130°) and 1 Tl at 2.88 Å"}, "shortest_distances_of_other_pairs_Å": {"Tl–P": 3.44, "Tl–Al": 3.76}, "lowest_mixture_of_other_formulas": [{"formula": "TlAl3P6O20", "space_group": "C222_1", "share_of_atoms": 0.545, "formation_energy_eV_per_atom": -2.6, "structure_is_by_analogy": true}, {"formula": "Tl3Al2(PO4)3", "space_group": "Pnma", "share_of_atoms": 0.364, "formation_energy_eV_per_atom": -2.403, "structure_is_from": "the Materials Project"}, {"formula": "TlPO3", "space_group": "P-42_1c", "share_of_atoms": 0.091, "formation_energy_eV_per_atom": -1.987, "structure_is_from": "the Materials Project"}], "energy_above_that_mixture_meV_per_atom": -31}, "notes_on_the_results": {"notes": ["Through its 10 O, Tl shares a face with 1 Al, edges with 3 Tl, 2 Al and 5 P, and corners with 2 Al and 1 P. Through its 6 O, Al shares a face with 1 Tl, edges with 2 Tl, and corners with 2 Tl and 6 P. Through its 4 O, P1 shares edges with 3 Tl, and corners with 3 Al and 1 P (P–O–P 124°). Through its 4 O, P2 shares edges with 2 Tl, and corners with 1 Tl, 3 Al and 1 P (P–O–P 124°).", "The relaxed crystal is itself among the listed phases, one built by analogy with a form of KAlP₂O₇.", "No moments survive from a start with parallel spins.", "The band gap is direct, at Γ.", "Its band edges weren't searched for again with spin–orbit coupling, so its gap with that may be too wide."]}, "run_times": {"relaxation_and_ground_state": ["The learned potential PET-MAD, first guess at the structure, which DFT may not use (44 atoms): 19 s on 4 vCPUs (AMD EPYC).", "Our DFT code, r²SCAN single point (44 atoms, 20 k-points, spin-polarised): 20 s on 16 vCPUs (Intel Xeon).", "Our DFT code, r²SCAN single point (44 atoms, 12 k-points): 24 s on 4 vCPUs (Intel Xeon).", "Our DFT code, r²SCAN relaxation, 2 runs (44 atoms): 19 s (20 k-points, 7 steps) and 26 s (72 k-points, 2 steps) on 16 vCPUs (Intel Xeon).", "Our DFT code, r²SCAN single point with band energies, 2 runs (44 atoms, 20 k-points): 10 s (bands at 5 k-points) and 29 s (bands at 68 k-points) on 16 vCPUs (Intel Xeon).", "Our DFT code, r²SCAN+SOC single point with band energies (44 atoms, 12 k-points, bands at 13 k-points): 37 s on 16 vCPUs (Intel Xeon).", "Together these used 40 vCPU-minutes."]}}